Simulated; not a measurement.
{"formula": "CaLaCo4B4", "space_group": "P4/mmm", "property": "optical response and colour of a metal", "method": {"name": "r²SCAN", "program": "dft", "known_error": "In our tests on 21 metals, its reflectance near 633 nm missed the measured one by 4 percentage points in the median, but by 19 to 28 in copper, TiN and AuAl₂, and in an earlier test by 38 in VN."}, "notes": ["The spectrum is that of independent particles, without local fields or spin–orbit coupling. The free electrons' damping isn't calculated, but taken as 0.1 eV. The transitions between bands are smeared by 0.1 eV, and their lifetimes, which would smooth peaks and dips, are left out.", "A reflectance is a flat surface's at normal incidence, and the colour is that of its mirror reflection in daylight. They and ε are means over polarisations. The film is free-standing and has that mean ε, and the sunlight is AM1.5G. The sphere is far smaller than the wavelength, and a value for a range is a mean over photon energy. The dip is the lowest clear local minimum from 390 to 750 nm, and its place is only rough.", "r²SCAN misplaces the f levels of La, so the transitions from or to them are unreliable.", "The lowest plasmon is taken as the first energy at which ε₁ rises through zero with an ε₂ under 2, or under 5 if that zero is sharp. The strongest peak of energy loss can lie far higher. Over 8 eV ε₁ often grazes zero, so the plasmon can be many eV wide, and another zero could have counted. Its energy hasn't been tested against measurement.", "The remaining notes are on the crystal's structure and ground state.", "r²SCAN puts the magnetic metals Cr, Fe and Co too low in energy beside many of their compounds, so one that has been made can seem unstable, most of all where that element is among its competing phases."], "values": {"unscreened_plasma_energy_of_free_electrons_eV": 3.14, "least_unscreened_plasma_energy_over_polarisations_eV": 2.99, "polarisation_of_plasmon_and_onset": "none, as they are those of the mean ε", "lowest_plasmon_eV": 14.24, "interband_onset_eV": null, "reflectance_percent": {"450 nm": 37, "550 nm": 42, "633 nm": 47, "650 nm": 48}, "permittivity_at_633_nm": {"ε1": 0.0, "ε2": 14}, "dip_in_reflectance": {"wavelength_nm": 410, "reflectance_percent": 36}, "interband_ε2": {"0.5 eV": 33, "0.75 eV": 20, "1 eV": 19, "1.25 eV": 21, "1.5 eV": 21, "2 eV": 13, "3 eV": 9.1, "5 eV": 6.4}, "colour_CIELAB": {"L*": 71, "a*": 3, "b*": 6, "C*": 7}, "sunlight_absorbed_by_an_opaque_piece_percent": 51, "daylight_through_a_10_nm_film_percent": 37, "width_of_hyperbolic_range_eV": 0.0, "absorption_of_a_small_sphere_in_water_um2_per_um3": {"400 to 700 nm": 18, "700 to 1350 nm": 6.6}, "mean_interband_ε2_from_800_to_2500_nm": 21}, "structure": {"cell": {"a": 3.567, "c": 10.045}, "sites": [["Ca", "1a", 0, 0, 0], ["La", "1d", 0.5, 0.5, 0.5], ["Co", "4i", 0, 0.5, 0.2436], ["B", "2g", 0, 0, 0.3266], ["B", "2h", 0.5, 0.5, 0.1644]], "relaxed_in": "r²SCAN", "starting_structure": "a guess, made by putting other elements into another crystal's structure, and relaxing or resizing it with learned potentials"}, "ground_state": {"method": "r²SCAN", "program": "dft", "energy_above_hull_meV_per_atom": 3, "magnetic_order": "none"}, "notes_on_the_results": {"notes": ["The free electrons' plasma energy is 3.14 eV (3.2 across c and 3.0 along c). The mean ε₁ first rises through zero at 0.86 eV, but with an ε₂ of 22 that is too damped to count as a plasmon. The lowest zero that is sharp, or has little loss, is the plasmon at 14.24 eV.", "The mean ε₂ of the transitions between bands is already over 1 at 0.3 eV, the lowest energy that is looked at, so no onset is given. A clear window, in which it stays under 1 just above the plasmon, is looked for only where the plasmon lies under 5 eV.", "At 633 nm, depending on the polarisation, it reflects 50% across c and 42% along c, a contrast of 8 points.", "The absorption of a small sphere of it in water has no strong, clear peak between 0.5 and 5 eV, but rises to 69 μm² per μm³ by 5 eV. The sphere's plasmon needs ε₁ near −3.5 and a small ε₂.", "From 3.76 eV to 5.69 eV, ε₁ is negative for one polarisation and positive for another, and that is the widest of several such stretches. But to count as hyperbolic it has to be larger in size than ε₂ in both, and no such range is 0.05 eV wide. Within that stretch it comes nearest at 5.04 eV, where ε is −2.5 + 5.9i across c and 3.4 + 6.8i along c."]}, "run_times": {"this_property": ["r²SCAN single point with independent-particle optics (10 atoms, 432 k-points, 78 empty bands, k·p interpolation between the k-points): 21 min on 4 vCPUs (AMD EPYC)."]}}